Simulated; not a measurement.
{"formula": "Cs3Pm3PaS8", "space_group": "R-3m", "property": "relaxed structure and formation energy", "method": {"name": "r²SCAN+rVV10", "program": "our DFT code", "known_error": "On compounds of Pa to Cm in our tests, with or without rVV10, it missed over 50 measured formation enthalpies by 0.07 to 0.08 eV per atom and 147 volumes by 2.2% on average. Its competing phases and elements may have used any of our builds. Put on one zero, their energies agreed within 0.13 meV per atom in nine of ten, but about one magnetic run in fifty ended in another state."}, "notes": ["A learned potential took the relaxation's first steps, and DFT finished it. No distortion of lower symmetry was looked for, except any that an order of spins or orbitals brings, so the crystal may be unstable against one.", "The values with spin–orbit coupling rest on a further run, with no atom moved and the spins started along c. All the others leave it out. With Pa to Cm we haven't tested the coupling's effect on the formation energy against measurement, and it can differ much between functionals and between programs.", "The hull is built from a list of measured and predicted phases of these elements, in the same method. Most of those were relaxed by a learned potential and then loosely by DFT, which in a few left the potential's cell as it was.", "The density takes Pm's mass number as 145.", "A label such as S1 counts that element's sites, in the structure's order.", "The formation energy is relative to bcc Cs, double hcp Pm, tetragonal Pa and orthorhombic S₈.", "Our list of phases has no other structure of this formula, so none was compared.", "Few compounds of Pa have been made, so a missing competing phase is likelier than usual.", "Pm is calculated as trivalent, with its 4f electrons held in the core, so their moment and levels are left out. Its PAW file is pslibrary's, regenerated with an added f projector that was set by agreement with VASP.", "Holding 4f in the core leaves false steps in formation energy from one lanthanide to the next. The energy above the hull mostly cancels these steps. A frozen 4f shell overstates the lanthanides' contraction. In our r²SCAN tests against measured cells, insulators' volumes were typically 2% too large with Pr or Nd and 1 to 2% too small with Dy to Tm, against 0.5% too large with Y, La or Lu.", "A partly filled 5f shell has several states in r²SCAN, and a calculation can end in one that is up to 0.1 eV per atom above the lowest, with another gap and another ranking of the magnetic orders.", "The moments on protactinium are the spins alone, without the orbital moment, which opposes the spin and is usually as large or larger. The real moments on protactinium, and their order, may be quite different, or they may vanish.", "In our tests on compounds of Th, Pa and U, spin–orbit coupling's change in the formation energy was up to 0.08 eV per atom more positive in VASP than in our DFT code.", "Its values with spin–orbit coupling are our DFT code's without it, plus the changes that VASP finds in r²SCAN, since our DFT code can't add it with our PAW files that hold 4f electrons in the core.", "r²SCAN+rVV10 can choose the wrong magnetic order, or give one to a crystal that really has none."], "caution": "Some of these results are doubtful; see the notes after them.", "values": {"formation_energy_eV_per_atom": -2.099, "energy_above_hull_meV_per_atom": 8, "band_gap_eV": 0.33, "gap_is_direct": true, "least_direct_gap_eV": 0.33, "density_g_per_cm3": 4.55, "volume_Å3_per_atom": 32.16, "magnetic_order_without_4f_moments": "ferromagnetic", "kind_of_order_is_decided_in_this_method": false, "net_moment_without_4f_moments_μB_per_formula_unit": 1.0, "formation_energy_with_spin_orbit_eV_per_atom": -2.088, "band_gap_with_spin_orbit_eV": 0.25, "dimensions_of_bonding": 3, "is_polar": false, "nearest_neighbours_Å": {"Pa–S": 2.75, "Pm–S": 2.82, "Cs–S": 3.5}, "neighbours": {"Cs": "6 S at 3.50 Å", "Pm": "6 S (2 at 2.82 and 4 at 2.84 Å) [PmS₆ octahedron, angles 83 to 97°]", "Pa": "6 S at 2.75 Å [PaS₆ octahedron, angles 86 to 94°]", "S1": "3 Pm at 2.82 Å and 3 Cs at 3.50 Å", "S2": "1 Pa at 2.75 Å, 2 Pm at 2.84 Å and 2 Cs at 3.50 Å"}, "lowest_mixture_of_other_formulas": [{"formula": "CsPmS2", "space_group": "P6_3/mmc", "share_of_atoms": 0.533, "formation_energy_eV_per_atom": -2.147, "structure_is_by_analogy": true}, {"formula": "Cs2Pa2S5", "space_group": "Cmce", "share_of_atoms": 0.3, "formation_energy_eV_per_atom": -1.855, "structure_is_from": "OQMD"}, {"formula": "Pm2S3", "space_group": "Pnma", "share_of_atoms": 0.167, "formation_energy_eV_per_atom": -2.428, "structure_is_by_analogy": true}], "energy_above_that_mixture_meV_per_atom": 8}, "structure": {"cell": {"a": 8.27, "c": 24.435}, "sites": [["Cs", "9d", 0.5, 0, 0.5], ["Pm", "9e", 0.5, 0, 0], ["Pa", "3a", 0, 0, 0], ["S", "6c", 0, 0, 0.2716], ["S", "18h", 0.162, 0.838, 0.0605]], "relaxed_in": "r²SCAN+rVV10", "before_relaxation": {"source": "a calculated one from the Alexandria database", "space_group": "R-3m", "cell": {"a": 8.331, "c": 24.662}, "sites": [["Cs", "9d", 0.5, 0, 0.5], ["Pm", "9e", 0.5, 0, 0], ["Pa", "3a", 0, 0, 0], ["S", "6c", 0, 0, 0.272], ["S", "18h", 0.1609, 0.8391, 0.0595]]}}, "notes_on_the_results": {"notes": ["Another state ties with parallel spins, which are shown by convention.", "Through its 6 S, Pm shares edges with 4 Pm and 2 Pa. Through its 6 S, Pa shares edges with 6 Pm. That count leaves out Cs.", "Promethium and protactinium have no stable isotopes, so this crystal is radioactive.", "The magnetic order is undecided, since the lowest states are too close to rank with confidence. The spins lie 8.3 Å or more apart and hardly couple, so they would be paramagnetic at all but the lowest temperatures.", "The gap depends on the order: in r²SCAN+rVV10 and on the same k-points, another state, with opposed spins and no net moment, has a gap that is 0.06 eV wider.", "The band gap is direct, at Γ. Both edges of the gap belong to the majority spin. r²SCAN puts the filled 5f levels of protactinium too high and the empty ones too low, so the real gap may be much wider than r²SCAN's.", "In VASP's r²SCAN, the gap with spin–orbit coupling is 0.35 eV, against 0.43 eV without it. Spin–orbit coupling changes the gap by at most a third, and on average narrows the direct gaps by under a third of the least one, so the bands are taken not to be inverted by it. Its band edges weren't searched for again with spin–orbit coupling, so its gap with that may be too wide."]}, "run_times": {"relaxation_and_ground_state": ["The learned potential PET-OMat, first guess at the structure, which DFT may not use (15 atoms): 6 s on 4 vCPUs (Intel Xeon).", "Our DFT code, r²SCAN+rVV10 single point, 5 runs (15 atoms): from 6 s (25 k-points, light settings) to 39 s (32 k-points, spin-polarised, light settings) on 4 vCPUs (Intel Xeon), summing to 1.8 min.", "Our DFT code, r²SCAN+rVV10 single point, 6 runs (spin-polarised): from 6 s (15 atoms, 108 k-points) to 76 s (30 atoms, 54 k-points) on 16 vCPUs, summing to 2.8 min.", "Our DFT code, r²SCAN+rVV10 relaxation (15 atoms, 50 k-points, spin-polarised, 5 steps): 20 s on 16 vCPUs (Intel Xeon).", "Our DFT code, r²SCAN+rVV10 single point with band energies, 2 runs (15 atoms, 108 k-points, spin-polarised): 15 s (bands at 3 k-points) and 32 s (bands at 48 k-points) on 16 vCPUs (Intel Xeon)."]}}